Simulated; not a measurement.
{"formula": "PrAgSn", "space_group": "P6_3mc", "property": "vacancy", "of": {"defect": "Ag vacancy", "charge": 0}, "method": {"name": "r²SCAN supercell, relaxed in a fixed cell", "program": "our DFT code", "known_error": "In 25 pure metals the vacancy's energy was 0.3 eV from the measured one on average and up to 1.1 eV off; no alloy or metallic compound was checked, and of magnetic compounds only two oxides, whose O vacancies were 0.3 and 0.9 eV too high."}, "notes": ["It is in a supercell of 48 atoms that repeats every 9.6 Å.", "The 4f electrons of Pr are held in the core, so their moments are left out, and their number can't change beside a vacancy.", "In the compound the chemical potential of Ag is at most its element's, and wherever it is lower, the vacancy costs less by as much.", "The values leave out spin–orbit coupling.", "The remaining notes are on the crystal's structure and ground state.", "Pr is calculated as trivalent, with its 4f electrons held in the core, so their moment and levels are left out. Its PAW file is pslibrary's, regenerated with an added f projector that was set by agreement with VASP.", "The ground state's values with spin–orbit coupling are our DFT code's without it, plus the changes that VASP finds in r²SCAN, since our DFT code can't add it with our PAW files that hold 4f electrons in the core."], "caution": "Some of these results are doubtful; see the notes after them.", "structure": {"cell": {"a": 4.798, "c": 7.776}, "sites": [["Pr", "2a", 0, 0, 0], ["Ag", "2b", "1/3", "2/3", 0.199], ["Sn", "2b", "1/3", "2/3", 0.7795]], "relaxed_in": "r²SCAN", "starting_structure": "a calculated one from the Materials Project"}, "values": {"formation_energy_with_its_atom_put_in_its_element_eV": 0.95, "the_same_with_no_atom_moved_eV": 1.13, "element_as": "fcc Ag (space group Fm-3m)", "change_of_net_moment_without_4f_moments_muB": 0.0}, "ground_state": {"method": "r²SCAN", "program": "our DFT code", "energy_above_hull_meV_per_atom": 0, "magnetic_order_without_4f_moments": "none"}, "notes_on_the_results": {"notes": ["Relaxing moves the nearest atoms: 4 Sn by between 0.03 Å inwards and 0.12 Å outwards; 3 Pr by 0.16 Å inwards.", "One Sn lies 9.0 Å away, about as far as the supercell reaches, yet its bond to one Ag, which is 6.8 Å from the defect, goes from 3.26 to 3.40 Å. So the distortion may be that of the defect and its copies together, and a lone one's may differ. A learned potential (PET-OMat) gave DFT its first guess, and found no other low minimum by pushing the atoms around this vacancy.", "The remaining notes are on the crystal's structure and ground state.", "Learned potentials relaxed some other structures of this formula and put them higher, and DFT didn't calculate them, so one may still be lower."]}, "run_times": {"this_property": ["The learned potential PET-OMat, relaxations of a supercell with a vacancy (47 atoms, 1 defect position): 29 s on 16 vCPUs (AMD EPYC).", "Our DFT code, r²SCAN relaxation in a fixed cell, 2 runs (18 k-points): 32 s (47 atoms, 5 steps) and 36 s (48 atoms, 4 steps) on 16 vCPUs (AMD EPYC).", "Our DFT code, r²SCAN single point, 4 runs (47 atoms): from 22 s (18 k-points) to 1.7 min (144 k-points) on 16 vCPUs, summing to 4.3 min.", "Our DFT code, r²SCAN single point, 2 runs (6 atoms): 10 s (144 k-points) and 24 s (1,152 k-points) on 4 vCPUs (AMD EPYC).", "Together these used 97 vCPU-minutes.", "Its runs, timed or not, include those on the perfect crystal, but not any shared ones behind its element's energy."]}}